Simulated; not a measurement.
{"formula": "InTi5S8", "space_group": "C2/m", "property": "Bader charges", "method": {"name": "r²SCAN, with Bader's analysis of the density", "program": "our DFT code", "known_error": "In our tests on over 100 crystals, our DFT code's and VASP's mean charges of an element differed by 0.01 e in the median, and by about 0.3 e at most, in perchlorates, where our DFT code's match a calculation with all the electrons."}, "notes": ["Sites are numbered by element in the order of the structure's list, and are given only where an element's atoms differ by 0.05 e or more.", "A Bader charge is not an oxidation state: in a salt it's usually smaller, and in an alloy it also counts how the atoms share the space.", "Our own script averages the atoms' charges, and gives any maximum of the density on a bond between two like atoms of a non-metal or metalloid to those atoms.", "Electrons between the atoms, as in an electride, count as an atom's unless the density has a maximum there.", "The remaining notes are on the crystal's structure and ground state.", "Without a U, r²SCAN can turn an insulating sulfide or selenide with moments into a metal, as r²SCAN did GaV₄S₈ in our tests, though most such metals had no gap in HSE06 either.", "r²SCAN can give a metal moments that are too large, or that the real one lacks, and can choose the wrong order."], "structure": {"cell": {"a": 17.775, "b": 3.433, "c": 8.907, "beta": 104.56}, "sites": [["In", "2a", 0, 0, 0], ["Ti", "2d", 0, 0.5, 0.5], ["Ti", "4i", 0.1627, 0, 0.4909], ["Ti", "4i", 0.2071, 0, 0.8507], ["S", "4i", 0.076, 0, 0.6636], ["S", "4i", 0.2585, 0, 0.3322], ["S", "4i", 0.3382, 0, 0.0037], ["S", "4i", 0.4125, 0, 0.6729]], "relaxed_in": "r²SCAN", "starting_structure": "a calculated one from the Materials Project"}, "values": {"mean_charges_e": {"In": 0.75, "Ti": 1.7, "S": -1.16}, "charges_of_unlike_sites_e": {"Ti1": 1.75, "Ti2": 1.7, "Ti3": 1.67, "S1": -1.15, "S2": -1.27, "S3": -1.11, "S4": -1.09}, "mean_basin_volumes_Å3": {"In": 27.0, "Ti": 9.3, "S": 23.7}}, "ground_state": {"method": "r²SCAN", "program": "our DFT code", "energy_above_hull_meV_per_atom": 21, "magnetic_order": "antiferromagnetic"}, "run_times": {"this_property": ["Our DFT code, r²SCAN single point with Bader charges (28 atoms, 225 k-points, spin-polarised): 4.5 min on 16 vCPUs (AMD EPYC)."]}}